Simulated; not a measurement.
{"formula": "Ba2RhSn6", "space_group": "P-3m1", "property": "electric field gradients and quadrupole couplings", "method": {"name": "r²SCAN", "program": "dft", "known_error": "In our tests on 74 crystals, 83 quadrupole couplings of various elements lay typically 10% from the measured ones, and within 25% four times in five, though small ones can be far off."}, "notes": ["The gradients are for atoms at rest. Vzz is the tensor's principal value of largest size. A coupling is the size of eQVzz/h, for the isotope's tabulated quadrupole moment Q (Stone, IAEA, INDC(NDS)-0833, 2021).", "Spin–orbit coupling is left out, which can move the gradients at and beside Sn. In our tests it moved some heavy elements' by next to nothing, and Bi's in Bi₂Se₃ by over half."], "caution": "Some of these results are doubtful; see the notes after them.", "structure": {"cell": {"a": 6.966, "c": 6.082}, "sites": [["Ba", "2d", "1/3", "2/3", 0.1759], ["Rh", "1a", 0, 0, 0], ["Sn", "6i", 0.1622, 0.8378, 0.6911]], "relaxed_in": "r²SCAN", "starting_structure": "a calculated one from the Alexandria database"}, "values": {"sites": {"Ba": {"Vzz_1e21_V_per_m2": 0.95, "asymmetry": 0.0, "Vzz_axis": "along c", "isotope": "137Ba", "quadrupole_coupling_size_MHz": 5.43, "highest_NQR_line_MHz": 2.71}, "Rh": {"Vzz_1e21_V_per_m2": -4.17, "asymmetry": 0.0}, "Sn": {"Vzz_1e21_V_per_m2": -13.4, "asymmetry": 0.07}}}, "ground_state": {"method": "r²SCAN", "program": "dft", "energy_above_hull_meV_per_atom": 56, "magnetic_order": "none"}, "notes_on_the_results": {"notes": ["At Rh and Sn, a coarser mesh of k-points may change the gradient by up to a quarter, or by 0.04 × 10²¹ V/m² where it is small."]}, "run_times": {"this_property": ["r²SCAN single point with electric field gradients, 2 runs (9 atoms): 11 s (900 k-points) and 19 s (1,944 k-points) on 16 vCPUs (AMD EPYC)."]}}